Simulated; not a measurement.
{"formula": "NaBr", "space_group": "Fm-3m", "property": "the electronic and static permittivities, Born charges and optical vibrations at Γ", "method": {"name": "the dielectric response, starting from the crystal as relaxed in revPBE", "program": "our DFT code", "run_in": "revPBE", "as_run": ["Our DFT code calculated the response to a field and the vibrations at Γ by perturbation theory in revPBE, for the relaxed crystal."], "by_quantity": ["birefringence: revPBE, of the electrons alone, at long wavelengths; in size", "refractive index: revPBE, of the electrons alone, at long wavelengths"], "in_general": "Perturbation theory gives the electronic permittivity and, except in most magnets, the Born charges. Where it can't take the ground state's functional, another stands in. Harmonic vibrations give the ions' part. Against measurements, r²SCAN's electronic permittivity was typically 5% off (HSE06's 2%), at worst 31% high or 66% low, and the top frequency 3%. Across 120 crystals, r²SCAN's static permittivity was typically 4% off below 20, and 21% above. Our DFT code gives the electrons' response and force constants. A repeat uses VASP. Our own scripts take slopes where runs give only forces or Berry phases, impose symmetry and sum rules, find the modes, and apply Gonze and Lee's formulas."}, "notes": ["Our DFT code calculated the response to a field and the vibrations at Γ by perturbation theory in revPBE, for the relaxed crystal."], "structure": {"cell": {"a": 6.174}, "sites": [["Na", "4a", 0, 0, 0], ["Br", "4b", 0.5, 0.5, 0.5]], "relaxed_in": "revPBE", "starting_structure": "a measured one from the Crystallography Open Database"}, "values": {"electronic_permittivity": 2.7, "static_permittivity": 8.4, "refractive_index": 1.642, "birefringence": 0, "lowest_optical_vibration_at_Γ_in_cm⁻¹": 105, "highest_vibration_at_Γ_without_the_longitudinal_shift_in_cm⁻¹": 105, "highest_vibration_at_Γ_with_the_longitudinal_shift_in_cm⁻¹": 186}, "notes_on_the_results": {"notes": ["Electronic permittivity ε∞, with the ions held: 2.70. Well below the gap and above the vibrations, the mean gives a refractive index of 1.642.", "Born charges in e, as means over directions: Na +1.16, Br −1.16.", "Static permittivity, with the ions free and the cell held: 8.41. The ions' part comes from the vibration at 105 cm⁻¹, whose kinetic energy is 78% Na and 22% Br.", "Optical vibrations at Γ, without the longitudinal shift, in cm⁻¹: 105* (×3). Those marked * are infrared-active. With the field that a long polar wave brings, the highest frequency in any direction is 186 cm⁻¹."]}, "run_times": {"this_calculation": ["Our DFT code, revPBE DFPT Γ-point phonons, permittivity and Born charges with their ground state (2 atoms, 6×6×6 k-mesh, 6×6×6 k-mesh for the field's response in a reduced basis): 7 s on 4 vCPUs (Intel Xeon)."]}}